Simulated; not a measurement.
{"material": "Al0.75Sc0.25N with Zn on 8.33% of the cation sites and O on 8.33% of the anion sites, stress-free", "series": ["Wurtzites with 4 Zn on cation sites and 4 O on anion sites, in a cell of 48 formula units, stress-free: the host changes", "Al0.75Sc0.25N with 4 X on cation sites and 4 O on anion sites, in a cell of 48 formula units, stress-free: the element X changes", "Al0.75Sc0.25N with n Zn on cation sites and n O on anion sites, in a cell of 48 formula units, stress-free: the number n changes"], "method": "Plane-wave PAW DFT in our DFT code, with static nuclei, in a neutral periodic cell of 48 formula units, Al32Sc12Zn4N44O4. Structures were searched with the learned potential PET-MAD, which also proposed the steps, and relaxed on r²SCAN+rVV10's forces at the k-point (¼, ¼, ¼). Values in r²SCAN, PBEsol and LDA are each relaxed again in that functional, on its own lattice, and HSE06's are single points on the r²SCAN+rVV10 structures. Energies, gaps and charges are taken on four k-points that include Γ, after a search for lower electronic states, which also tries spin in the main method, and in the others if the gap is narrow. A gap is between the last filled and the first empty level there, a defect's included. The smooth cutoff is centred at 570 eV, or 510 eV in HSE06. The cell's size and c/a are free, and it keeps its hexagonal shape. The cations are in one fixed quasi-random arrangement. Coordinations are Hoppe's effective ones, with their weighted bond lengths. The dopants' and vacancies' sites aren't searched again in the reversed state, so it can differ in energy. Uniform reversal is a climbing elastic band on which the columns of atoms along c are held in step. The atoms are otherwise free. A barrier is its top over the starting state. That top wasn't tested for a second unstable direction, so a lower way may lie beside it. The polarisation is half the charge that a reversal moves along c, by Berry phases. Those phases, and the images' and the reversed state's energies, are at (¼, ¼, ¼). The steepest slope is the field along c at which the band's own path would run downhill throughout. Nothing is relaxed in a field, so it only estimates the intrinsic coercive field. Real films switch by nuclei and moving walls, at lower fields. The free path holds no atoms, and its barrier depends on the cell's size. It was searched with PET-MAD, on which its way between the saddles rests. The other methods have only the saddle that is highest in the main one.", "known_errors": ["The checks against measurements give mean differences, for r²SCAN+rVV10 unless another method is named. Our marks were set beforehand. A value's is in brackets, and changes between compositions or stresses have to be within 50% of their size, with 80% going the right way.", "The polarisation, against the remanent one of AlScN, AlBN, AlYN, AlGdN, GaScN and ZnMgO films: 7% off on 15 values (mark 10%); the changes are 37% off; 6 of 6 go the right way. This met our marks.", "The steepest slope of a uniform reversal's energy against its polarisation, in stress-free cells, against alloy films' coercive fields: 4.0 times as large on 9 values (mark 50%). This missed our marks. In clamped AlScN it's 6 times. Films switch by nuclei and moving walls.", "That slope's relative changes, against those of coercive fields: the changes are 39% off; 12 of 14 go the right way. This met our marks.", "Barriers have no measured values. Other dopants weren't checked, nor the effects of vacancies.", "VASP's r²SCAN+rVV10 differs by 1% on 6 barriers (of 228 meV per formula unit on average).", "In undoped crystals, on 24 barriers (of 409 meV per formula unit on average), the differences from the RPA are 3% for r²SCAN+rVV10, 4% for r²SCAN, 8% for PBEsol, 4% for LDA and 2% for HSE06.", "The free path is searched twice, the second time harder, and the lower sound one is kept. ", "Our DFT code warns that the Berry phases' mesh is coarse, but 2×2×4 k-points changed 7 polarisations by 0.2% at most.", "Another quasi-random arrangement of the dopants changed 12 uniform barriers by 4% on average, and 19 meV per formula unit at most."], "starting_state": {"r²SCAN+rVV10": {"a_A": 3.227, "c_A": 5.016, "c_over_a": 1.554, "mean_u": 0.3912, "least_and_most_buckling_of_a_column_A": [0.36, 0.65], "volume_per_cation_site_A3": 22.62, "by_element": {"Al": {"coordination": 4.0, "bond_A": 1.896, "bader_charge_e": 2.5}, "Zn": {"coordination": 3.8, "bond_A": 2.022, "bader_charge_e": 1.11}, "Sc": {"coordination": 4.0, "bond_A": 2.067, "bader_charge_e": 1.9}, "N": {"coordination": 3.8, "bond_A": 1.93, "bader_charge_e": -2.3}, "O": {"coordination": 3.4, "bond_A": 1.964, "bader_charge_e": -1.51}}}, "gap_eV": {"r²SCAN+rVV10": 3.45, "HSE06": 4.42}}, "uniform_reversal": {"by the layered hexagonal structure": {"motion": "Each buckled layer flattens, and buckles the other way.", "barrier_meV_per_formula_unit": {"r²SCAN+rVV10": 134.4, "r²SCAN": 143.9, "PBEsol": 103.0, "LDA": 97.4, "HSE06": 134.4}, "polarisation_uC_per_cm2": {"r²SCAN+rVV10": 113.3, "r²SCAN": 113.6, "PBEsol": 112.4, "LDA": 113.3}, "steepest_slope_as_a_field_there_and_back_MV_per_cm": {"r²SCAN+rVV10": [17.6, 16.2], "r²SCAN": [18.7, 17.5], "PBEsol": [13.9, 12.9], "LDA": [13.6, 12.6]}, "reversed_state's_energy_meV_per_formula_unit": {"r²SCAN+rVV10": 24.8, "r²SCAN": 24.4, "PBEsol": 21.6, "LDA": 22.0}, "r²SCAN+rVV10": {"anions'_mean_travel_against_the_cations_A": 1.102, "effective_charge_of_an_anion_over_that_travel_e": -2.9, "images": {"charge_switched_uC_per_cm2": [0.0, 7.9, 19.6, 36.6, 60.8, 93.7, 140.8, 159.8, 179.0, 196.4, 209.5, 219.3, 226.6], "energy_meV_per_formula_unit": [0.0, 8.4, 35.0, 75.4, 114.0, 130.7, 134.1, 129.6, 112.4, 83.3, 54.0, 32.9, 24.8], "largest_force_left_eV_per_A": 0.04}}, "top": {"r²SCAN+rVV10": {"a_A": 3.382, "c_A": 4.354, "c_over_a": 1.287, "mean_u": 0.5257, "least_and_most_buckling_of_a_column_A": [-0.13, -0.07], "volume_per_cation_site_A3": 21.56, "by_element": {"Al": {"coordination": 4.3, "bond_A": 1.946, "bader_charge_e": 2.51}, "Zn": {"coordination": 4.3, "bond_A": 2.052, "bader_charge_e": 1.16}, "Sc": {"coordination": 4.7, "bond_A": 2.095, "bader_charge_e": 1.89}, "N": {"coordination": 4.3, "bond_A": 1.982, "bader_charge_e": -2.31}, "O": {"coordination": 4.0, "bond_A": 2.009, "bader_charge_e": -1.58}}}, "gap_eV": {"r²SCAN+rVV10": 2.23, "HSE06": 3.12}}}}, "lowest_free_path_found": {"search": "PET-MAD relaxed 10 paths, towards 1 reversed state. The one that was kept, by its r²SCAN+rVV10 top, began as the route by the layered hexagonal structure, taken by single columns. It has 19 high summits in PET-MAD, of which r²SCAN+rVV10 refined 1.", "barrier_meV_per_formula_unit": {"r²SCAN+rVV10": 82.0, "r²SCAN": 79.0, "PBEsol": 76.9, "LDA": 80.0, "HSE06": 77.4}, "r²SCAN+rVV10": {"barrier_eV_per_cell": 3.94, "barrier_over_the_lowest_uniform_one": 0.61, "columns_at_the_top": {"under a fifth of the way": 10, "on their way": 1, "over four fifths of the way": 13}}, "top": {"r²SCAN+rVV10": {"a_A": 3.248, "c_A": 5.024, "c_over_a": 1.547, "mean_u": 0.5166, "least_and_most_buckling_of_a_column_A": [-0.64, 0.63], "volume_per_cation_site_A3": 22.94, "by_element": {"Al": {"coordination": 3.9, "bond_A": 1.892, "bader_charge_e": 2.5}, "Zn": {"coordination": 3.6, "bond_A": 2.013, "bader_charge_e": 1.12}, "Sc": {"coordination": 4.0, "bond_A": 2.067, "bader_charge_e": 1.9}, "N": {"coordination": 3.8, "bond_A": 1.927, "bader_charge_e": -2.3}, "O": {"coordination": 3.4, "bond_A": 1.956, "bader_charge_e": -1.54}}}, "gap_eV": {"r²SCAN+rVV10": 2.86, "HSE06": 3.75}}}, "changes": {"from": "AlN with Sc on 25% of the cation sites, stress-free", "the barrier to uniform reversal by the layered hexagonal structure, in meV per formula unit": {"r²SCAN+rVV10": 17.0, "r²SCAN": 17.1, "PBEsol": 17.6, "LDA": 17.6, "HSE06": 19.1, "methods_agree_on_the_sign": "yes"}, "the barrier on the lowest free path found, in meV per formula unit": {"r²SCAN+rVV10": 6.8, "r²SCAN": 5.8, "PBEsol": 5.5, "LDA": 6.6, "HSE06": 5.1, "methods_agree_on_the_sign": "yes"}, "the polarisation that reverses by the layered hexagonal structure, in μC/cm²": {"r²SCAN+rVV10": -3.6, "r²SCAN": -3.7, "PBEsol": -3.2, "LDA": -3.3, "methods_agree_on_the_sign": "yes"}}, "r²SCAN+rVV10_structure_at_the_top_by_the_layered_hexagonal_structure": {"cell_A": [[10.146, 0.0, 0.0], [0.0, 11.716, 0.0], [0.0, 0.0, 8.707]], "fractional_positions": {"Al": "0.9974 0.0046 0.9674; 0.1591 0.2519 0.9651; 0.9994 0.1655 0.2193; 0.1655 0.4110 0.2128; 0.9947 0.0026 0.4647; 0.1596 0.2506 0.4660; 0.9982 0.1622 0.7116; 0.0002 0.4981 0.9786; 0.1585 0.9251 0.2250; 0.9972 0.5008 0.4501; 0.1547 0.7513 0.4720; 0.9918 0.6678 0.7164; 0.1581 0.9187 0.7080; 0.3294 0.1717 0.2162; 0.4982 0.4136 0.2165; 0.5059 0.2492 0.4625; 0.3313 0.4976 0.9724; 0.5064 0.7484 0.9614; 0.5040 0.9190 0.2187; 0.5067 0.7536 0.4692; 0.5063 0.9172 0.7131; 0.8407 0.2483 0.9531; 0.6749 0.1631 0.2276; 0.6723 0.9983 0.4632; 0.8373 0.2485 0.4769; 0.6731 0.1607 0.7064; 0.8338 0.7523 0.9610; 0.8386 0.9194 0.2203; 0.6723 0.5008 0.4851; 0.8369 0.7534 0.4682; 0.6742 0.6744 0.7097; 0.8369 0.9180 0.7104", "Zn": "0.1527 0.4107 0.7162; 0.9871 0.6638 0.2113; 0.8359 0.4130 0.7135; 0.6795 0.5048 0.9475", "Sc": "0.1528 0.7514 0.9648; 0.3288 0.9970 0.9710; 0.5095 0.2501 0.9780; 0.3342 0.9991 0.4659; 0.3313 0.1699 0.7185; 0.5113 0.4178 0.7254; 0.3334 0.6701 0.2189; 0.3278 0.4928 0.4659; 0.3340 0.6751 0.7166; 0.6747 0.9973 0.9702; 0.8302 0.4083 0.2161; 0.6709 0.6685 0.2182", "N": "0.9975 0.0041 0.2320; 0.1627 0.2487 0.2287; 0.0021 0.1638 0.4779; 0.1500 0.4118 0.4723; 0.9994 0.0005 0.7271; 0.1523 0.2452 0.7308; 0.9992 0.1666 0.9804; 0.1668 0.4179 0.9826; 0.0093 0.4974 0.2208; 0.9986 0.6624 0.4887; 0.1513 0.9130 0.4711; 0.1516 0.7581 0.7237; 0.9837 0.6591 0.9642; 0.1509 0.9218 0.9907; 0.3331 0.0016 0.2282; 0.5044 0.2483 0.2341; 0.3326 0.1799 0.4725; 0.5097 0.4116 0.4779; 0.3306 0.9867 0.7250; 0.5171 0.2424 0.7285; 0.3231 0.1745 0.9859; 0.4983 0.4268 0.9872; 0.3325 0.4896 0.2275; 0.5008 0.7602 0.2353; 0.3283 0.6771 0.4776; 0.5132 0.9146 0.4781; 0.5130 0.7565 0.7231; 0.3396 0.6638 0.9770; 0.5011 0.9059 0.9818; 0.6698 0.9983 0.2342; 0.8371 0.2376 0.2412; 0.6682 0.1632 0.4731; 0.8371 0.4181 0.4739; 0.6706 0.9984 0.7221; 0.8349 0.2369 0.7171; 0.6863 0.1696 0.9883; 0.8455 0.4084 0.9769; 0.8369 0.7625 0.2370; 0.6698 0.6688 0.4787; 0.8357 0.9192 0.4792; 0.6739 0.5155 0.7104; 0.8344 0.7562 0.7198; 0.6709 0.6766 0.9736; 0.8485 0.9110 0.9792", "O": "0.1625 0.7651 0.2390; 0.0013 0.5137 0.7371; 0.3319 0.5007 0.7393; 0.6515 0.4926 0.2522"}}, "run_times": ["one route's r²SCAN+rVV10 relaxations and elastic bands in our DFT code, with starts and steps from PET-MAD (96 atoms): 506 s on 8 vCPUs (Intel Xeon).", "a search for paths with PET-MAD, and its r²SCAN+rVV10 saddles in our DFT code, 2 runs (96 atoms): 2,439 to 4,157 s each on 16 vCPUs (AMD EPYC).", "r²SCAN+rVV10 single points in our DFT code, with a search for lower electronic states and Bader charges (96 atoms): 909 s on 8 vCPUs (Intel Xeon).", "the phases, bands and saddle relaxed again in r²SCAN, in our DFT code, with steps from PET-MAD (96 atoms): 1,239 s on 8 vCPUs (Intel Xeon).", "r²SCAN single points in our DFT code, with a search for lower electronic states (96 atoms): 422 s on 8 vCPUs (Intel Xeon).", "the phases, bands and saddle relaxed again in PBEsol, in our DFT code, with steps from PET-MAD (96 atoms): 388 s on 8 vCPUs (Intel Xeon).", "PBEsol single points in our DFT code, with a search for lower electronic states (96 atoms): 144 s on 8 vCPUs (Intel Xeon).", "the phases, bands and saddle relaxed again in LDA, in our DFT code, with steps from PET-MAD (96 atoms): 756 s on 8 vCPUs (Intel Xeon).", "LDA single points in our DFT code, with a search for lower electronic states (96 atoms): 116 s on 8 vCPUs (Intel Xeon).", "HSE06 single points in our DFT code, with a search for lower electronic states (96 atoms): 945 s on 16 vCPUs (AMD EPYC).", "r²SCAN+rVV10 single points in our DFT code, with a search for lower electronic states and Berry phases (96 atoms): 424 s on 8 vCPUs (Intel Xeon).", "r²SCAN single points in our DFT code, with a search for lower electronic states and Berry phases (96 atoms): 498 s on 8 vCPUs (Intel Xeon).", "PBEsol single points in our DFT code, with a search for lower electronic states and Berry phases (96 atoms): 140 s on 8 vCPUs (Intel Xeon).", "LDA single points in our DFT code, with a search for lower electronic states and Berry phases (96 atoms): 103 s on 8 vCPUs (Intel Xeon)."]}